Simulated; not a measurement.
{"material": "amorphous Ti₀.₈Y₀.₂O₁.₉ on Si", "family": "amorphous insulators on silicon, germanium and other cubic channels", "design": {"channel": "Si", "host": "Ti", "guest": "Y", "share": 0.2, "nitrogen": 0}, "what": "one periodic stack of amorphous Ti₀.₈Y₀.₂O₁.₉ and Si(001), with two interfaces", "formula": "Ti32Y8O92Si88", "method": "A stack is periodic, with two abrupt interfaces on Si(001), and has no native oxide, interlayer, hydrogen or fixed charge. The insulator has just enough extra anions to take the electrons of the faces' cut bonds. The insulator was melted and quenched between the faces by the learned potential PET-MAD, with every mass set to 25 u, under restraints that keep the channel whole, its back bonds free of anions, the anions apart and the film unpolarised. Then r²SCAN relaxed it for up to about eight steps at one k-point, with the channel's inner planes held, and lined up the two sides by the potentials at their atoms. The insulator's edges are medians over 6 cells of the glass alone, which PET-MAD quenched and r²SCAN relaxed. They are from PBE0 with 1/ε∞ of exact exchange, in one snapshot of PET-MAD's zero-point and 300 K vibrations. The channel's edges are HSE06's at r²SCAN's lattice, with the valence edge raised as spin–orbit coupling raises r²SCAN's. The code is our DFT code, but for the channel's lattice and spin–orbit shift and the glass's ε∞, which are VASP's.", "check_against_measurements": {"summary": "This method failed its check, against internal photoemission from one group on 12 channels and photoemission from seven groups on silicon. Between channels, a change in the insulator's conduction edge over the channel's valence edge was 0.68 eV off (root mean square), where 0.5 was allowed and predicting no change gives 0.70. A change of insulator was 0.69 eV off for electrons, against 0.64, and 0.87 for holes, against 0.92. Without silica, both were about twice as far off as predicting no change. Against internal photoemission, the conduction edges of insulators other than silica lay 0.5 eV too low on silicon, on average, and 0.5 eV too high on germanium. Barriers for holes were 0.7 eV too high on average, and Al₂O₃'s and HfO₂'s on silicon 0.9 to 2.3 eV too high. Nine of the alloy channels weren't compared, SiGe among them. The channel's gap, which the barrier for electrons subtracts, is unchecked, as are the density, the permittivity and the bonds.", "properties": {}}, "caveats": ["The potential feels no long-range field, and it sets where the ions near the interface end up, and so the interface's dipole. Melting eight pairs again in r²SCAN moved their mean barriers by up to 0.7 eV, and the standard errors leave that out.", "A stack has a gap if r²SCAN gives it over 0.3 eV at its one k-point. The others are averaged in, and the mean is unsound if they are the majority.", "By our own rule, a cell is partly crystallised if its cations' strongest Bragg peak is over half a perfect crystal's. Glassy ones have 0.15 to 0.4 of it, and some lie between.", "The hybrid's gaps of these glasses can miss those of real films by about 2 eV either way. Silica's is 9.9 eV against a measured 8.9 (Afanas'ev and Stesmans, 2000)."], "against_photoemission": "This very pair wasn't compared. In the check's TiO₂ on Si, the barrier for holes is 1.13 eV above one group's measured value. This design may miss by another amount.", "this_stack": {"electron_barrier_ev": null, "hole_barrier_ev": null, "r2scan_gap_at_one_k_point_ev": 0.121}, "mean_of_all_stacks": {"electron_barrier_ev": null, "hole_barrier_ev": null, "percent_with_a_gap": 40.0}, "partly_crystallised": false, "strongest_bragg_peak_of_the_cations": 0.236, "mean_atom_of_the_channel_faces": {"bonds_to_insulator_anions": 2.0, "bonds_to_insulator_cations": 0.0, "bonds_along_the_face": 0.0, "share_with_under_four_bonds": 0.0}, "largest_force_left_ev_angstrom": 0.056, "quench_ps": 14.7, "structure_from_learned_potential": {"lattice_angstrom": [[10.88, 0.0, 0.0], [0.0, 10.88, 0.0], [0.0, 0.0, 31.479]], "sites_fractional": [["Si", 0.015, 0.0207, 0.4285], ["Si", 0.2168, 0.2354, 0.4351], ["Si", 0.9732, 0.4848, 0.4319], ["Si", 0.2686, 0.7827, 0.4298], ["Si", 0.4786, 0.9852, 0.4341], ["Si", 0.7761, 0.2711, 0.4295], ["Si", 0.5124, 0.5183, 0.433], ["Si", 0.7181, 0.729, 0.4338], ["Si", 0.1209, 0.3803, 0.3899], ["Si", 0.3723, 0.1328, 0.3928], ["Si", 0.1238, 0.8794, 0.3863], ["Si", 0.3718, 0.6278, 0.3901], ["Si", 0.6226, 0.3758, 0.3902], ["Si", 0.8753, 0.1276, 0.3858], ["Si", 0.6202, 0.8765, 0.3901], ["Si", 0.8675, 0.6288, 0.39], ["Si", 0.0022, 0.253, 0.3446], ["Si", 0.253, 0.0056, 0.3458], ["Si", 0.9981, 0.7485, 0.3462], ["Si", 0.2493, 0.5013, 0.3468], ["Si", 0.4991, 0.2498, 0.3472], ["Si", 0.7474, 0.9986, 0.3461], ["Si", 0.4986, 0.7501, 0.3459], ["Si", 0.7481, 0.5, 0.3459], ["Si", 0.125, 0.125, 0.3024], ["Si", 0.375, 0.375, 0.3024], ["Si", 0.125, 0.625, 0.3024], ["Si", 0.375, 0.875, 0.3024], ["Si", 0.625, 0.125, 0.3024], ["Si", 0.875, 0.375, 0.3024], ["Si", 0.625, 0.625, 0.3024], ["Si", 0.875, 0.875, 0.3024], ["Si", 0.0, 0.0, 0.2592], ["Si", 0.25, 0.25, 0.2592], ["Si", 0.0, 0.5, 0.2592], ["Si", 0.25, 0.75, 0.2592], ["Si", 0.5, 0.0, 0.2592], ["Si", 0.75, 0.25, 0.2592], ["Si", 0.5, 0.5, 0.2592], ["Si", 0.75, 0.75, 0.2592], ["Si", 0.125, 0.375, 0.216], ["Si", 0.375, 0.125, 0.216], ["Si", 0.125, 0.875, 0.216], ["Si", 0.375, 0.625, 0.216], ["Si", 0.625, 0.375, 0.216], ["Si", 0.875, 0.125, 0.216], ["Si", 0.625, 0.875, 0.216], ["Si", 0.875, 0.625, 0.216], ["Si", 0.0, 0.25, 0.1728], ["Si", 0.25, 0.0, 0.1728], ["Si", 0.0, 0.75, 0.1728], ["Si", 0.25, 0.5, 0.1728], ["Si", 0.5, 0.25, 0.1728], ["Si", 0.75, 0.0, 0.1728], ["Si", 0.5, 0.75, 0.1728], ["Si", 0.75, 0.5, 0.1728], ["Si", 0.125, 0.125, 0.1296], ["Si", 0.375, 0.375, 0.1296], ["Si", 0.125, 0.625, 0.1296], ["Si", 0.375, 0.875, 0.1296], ["Si", 0.625, 0.125, 0.1296], ["Si", 0.875, 0.375, 0.1296], ["Si", 0.625, 0.625, 0.1296], ["Si", 0.875, 0.875, 0.1296], ["Si", 1.0, 0.9957, 0.0873], ["Si", 0.2494, 0.2527, 0.0852], ["Si", 0.9976, 0.5016, 0.0851], ["Si", 0.2492, 0.7547, 0.0849], ["Si", 0.5008, 0.9943, 0.0853], ["Si", 0.7477, 0.2543, 0.0865], ["Si", 0.5005, 0.4973, 0.0857], ["Si", 0.747, 0.755, 0.0842], ["Si", 0.1227, 0.378, 0.0407], ["Si", 0.3755, 0.121, 0.0441], ["Si", 0.1205, 0.8797, 0.04], ["Si", 0.3791, 0.6275, 0.0436], ["Si", 0.6229, 0.3728, 0.0403], ["Si", 0.8701, 0.1193, 0.0473], ["Si", 0.62, 0.8732, 0.037], ["Si", 0.8717, 0.6287, 0.0415], ["Si", 0.011, 0.2208, 0.0049], ["Si", 0.2282, 0.0282, 0.9987], ["Si", 0.0133, 0.7341, 0.9966], ["Si", 0.2307, 0.5326, 0.0008], ["Si", 0.5081, 0.228, 0.9987], ["Si", 0.726, 0.031, 0.9993], ["Si", 0.5162, 0.7185, 0.9933], ["Si", 0.7324, 0.519, 0.9982], ["O", 0.2685, 0.9831, 0.9517], ["O", 0.1232, 0.6339, 0.9935], ["O", 0.2369, 0.2189, 0.7315], ["O", 0.0409, 0.3982, 0.9138], ["O", 0.8583, 0.1814, 0.6353], ["O", 0.8685, 0.9176, 0.588], ["O", 0.762, 0.311, 0.7883], ["Ti", 0.412, 0.7791, 0.7084], ["Ti", 0.361, 0.3564, 0.7488], ["O", 0.1822, 0.6722, 0.6883], ["Ti", 0.5518, 0.6235, 0.7991], ["O", 0.2783, 0.0019, 0.8446], ["Ti", 0.2233, 0.0223, 0.6101], ["O", 0.6553, 0.0503, 0.7406], ["O", 0.8861, 0.7264, 0.6432], ["O", 0.9593, 0.978, 0.4726], ["Ti", 0.5105, 0.5495, 0.6264], ["O", 0.3285, 0.5348, 0.6227], ["O", 0.7958, 0.9961, 0.9547], ["Y", 0.0718, 0.3238, 0.765], ["Ti", 0.6594, 0.8837, 0.7499], ["Ti", 0.7232, 0.8652, 0.8424], ["Ti", 0.2701, 0.5274, 0.6832], ["Ti", 0.492, 0.9899, 0.6484], ["O", 0.9932, 0.7655, 0.5394], ["O", 0.81, 0.9577, 0.6653], ["O", 0.562, 0.8703, 0.6926], ["O", 0.3877, 0.9944, 0.6027], ["O", 0.196, 0.7408, 0.4723], ["O", 0.1078, 0.9513, 0.7216], ["O", 0.1334, 0.4627, 0.6561], ["O", 0.374, 0.2226, 0.8761], ["O", 0.8607, 0.3953, 0.8636], ["O", 0.2277, 0.2799, 0.4842], ["Ti", 0.1209, 0.7867, 0.7356], ["Y", 0.8425, 0.9098, 0.5187], ["Ti", 0.713, 0.3072, 0.8466], ["Y", 0.3415, 0.6428, 0.9022], ["Ti", 0.2847, 0.0745, 0.7107], ["O", 0.4272, 0.6318, 0.6837], ["O", 0.3982, 0.3822, 0.6911], ["O", 0.8759, 0.3755, 0.4445], ["O", 0.52, 0.5423, 0.5676], ["O", 0.3381, 0.2701, 0.801], ["O", 0.7576, 0.7833, 0.4786], ["Ti", 0.8519, 0.3083, 0.6744], ["Ti", 0.6522, 0.3873, 0.7563], ["O", 0.4846, 0.4574, 0.7803], ["Ti", 0.1953, 0.2736, 0.5422], ["O", 0.7987, 0.4673, 0.9553], ["O", 0.9824, 0.6757, 0.7199], ["O", 0.6369, 0.927, 0.8881], ["O", 0.0687, 0.6132, 0.8705], ["Ti", 0.0228, 0.4592, 0.852], ["Y", 0.9797, 0.9677, 0.8141], ["Ti", 0.7224, 0.7879, 0.6621], ["O", 0.7167, 0.0627, 0.5506], ["O", 0.5784, 0.1993, 0.8256], ["O", 0.0905, 0.1338, 0.8], ["O", 0.9766, 0.491, 0.7953], ["O", 0.2886, 0.7836, 0.7523], ["O", 0.1223, 0.1209, 0.4383], ["O", 0.205, 0.5891, 0.5437], ["O", 0.159, 0.1514, 0.8913], ["Y", 0.2606, 0.3211, 0.9233], ["O", 0.5586, 0.3908, 0.6343], ["Ti", 0.4397, 0.3421, 0.845], ["O", 0.0979, 0.9057, 0.6192], ["O", 0.5326, 0.0403, 0.4786], ["O", 0.8184, 0.0241, 0.8542], ["Y", 0.3832, 0.864, 0.8079], ["O", 0.4182, 0.1318, 0.6792], ["Ti", 0.7444, 0.0347, 0.6165], ["O", 0.7422, 0.2264, 0.9004], ["Y", 0.868, 0.6664, 0.7788], ["Ti", 0.9839, 0.7968, 0.5992], ["Ti", 0.0222, 0.7651, 0.8909], ["O", 0.3907, 0.0296, 0.7601], ["O", 0.3424, 0.9105, 0.6781], ["O", 0.5207, 0.7512, 0.7597], ["O", 0.9789, 0.765, 0.9472], ["O", 0.6283, 0.6198, 0.9845], ["O", 0.1811, 0.1062, 0.6573], ["Ti", 0.6253, 0.1453, 0.5119], ["Y", 0.9884, 0.0523, 0.6756], ["O", 0.6185, 0.6197, 0.4433], ["O", 0.3247, 0.363, 0.5607], ["O", 0.6959, 0.5443, 0.7627], ["O", 0.2799, 0.5074, 0.9532], ["O", 0.6183, 0.1297, 0.9828], ["O", 0.8813, 0.7856, 0.8564], ["Ti", 0.0993, 0.66, 0.5089], ["O", 0.6828, 0.7022, 0.8235], ["O", 0.457, 0.4666, 0.4776], ["O", 0.5798, 0.9373, 0.805], ["O", 0.1833, 0.1192, 0.5651], ["O", 0.6342, 0.6591, 0.639], ["O", 0.5222, 0.255, 0.7412], ["O", 0.9007, 0.4674, 0.6687], ["O", 0.7477, 0.7592, 0.7181], ["O", 0.1311, 0.142, 0.9879], ["Ti", 0.5399, 0.108, 0.7772], ["O", 0.9234, 0.2413, 0.964], ["O", 0.435, 0.6822, 0.8364], ["O", 0.0677, 0.6354, 0.6094], ["O", 0.0226, 0.5455, 0.4758], ["O", 0.0518, 0.792, 0.7877], ["O", 0.4205, 0.2799, 0.9626], ["O", 0.2112, 0.7961, 0.8932], ["Ti", 0.2173, 0.1746, 0.8378], ["O", 0.6084, 0.132, 0.641], ["Ti", 0.006, 0.5997, 0.6671], ["Ti", 0.8836, 0.3548, 0.9239], ["Ti", 0.2027, 0.9711, 0.8971], ["O", 0.3524, 0.4546, 0.8742], ["O", 0.0434, 0.9409, 0.8806], ["Ti", 0.1774, 0.5048, 0.5948], ["O", 0.0902, 0.3741, 0.5691], ["O", 0.9548, 0.2345, 0.7118], ["O", 0.8048, 0.8839, 0.7839], ["O", 0.602, 0.4227, 0.8531], ["O", 0.628, 0.9096, 0.6187], ["O", 0.7306, 0.2026, 0.4726], ["O", 0.1338, 0.3441, 0.8346], ["O", 0.6965, 0.3301, 0.6995], ["Ti", 0.7386, 0.0536, 0.9037], ["Ti", 0.5359, 0.2714, 0.6749], ["O", 0.2302, 0.4613, 0.7412], ["Ti", 0.4641, 0.4211, 0.5339], ["O", 0.3751, 0.8799, 0.4451], ["O", 0.4486, 0.7396, 0.949], ["O", 0.5542, 0.2814, 0.5336]]}, "structure_after_r2scan": {"lattice_angstrom": [[10.88, 0.0, 0.0], [0.0, 10.88, 0.0], [0.0, 0.0, 31.479]], "sites_fractional": [["Si", 0.0202, 0.0231, 0.4295], ["Si", 0.2224, 0.2346, 0.4334], ["Si", 0.976, 0.4819, 0.4308], ["Si", 0.2739, 0.7852, 0.4291], ["Si", 0.4821, 0.9852, 0.4344], ["Si", 0.7796, 0.2707, 0.4297], ["Si", 0.5205, 0.5206, 0.4328], ["Si", 0.7228, 0.7313, 0.4336], ["Si", 0.1239, 0.379, 0.3895], ["Si", 0.3762, 0.1317, 0.3927], ["Si", 0.1267, 0.8813, 0.387], ["Si", 0.3751, 0.6276, 0.391], ["Si", 0.6261, 0.3757, 0.3906], ["Si", 0.878, 0.1267, 0.3868], ["Si", 0.6229, 0.8774, 0.3905], ["Si", 0.871, 0.6296, 0.3905], ["Si", 0.0025, 0.2526, 0.3446], ["Si", 0.2545, 0.0063, 0.3456], ["Si", 0.0002, 0.7501, 0.3464], ["Si", 0.2513, 0.5025, 0.3467], ["Si", 0.501, 0.251, 0.347], ["Si", 0.749, 0.9997, 0.3462], ["Si", 0.5002, 0.7512, 0.3461], ["Si", 0.7505, 0.5012, 0.346], ["Si", 0.125, 0.125, 0.3024], ["Si", 0.375, 0.375, 0.3024], ["Si", 0.125, 0.625, 0.3024], ["Si", 0.375, 0.875, 0.3024], ["Si", 0.625, 0.125, 0.3024], ["Si", 0.875, 0.375, 0.3024], ["Si", 0.625, 0.625, 0.3024], ["Si", 0.875, 0.875, 0.3024], ["Si", 0.0, 0.0, 0.2592], ["Si", 0.25, 0.25, 0.2592], ["Si", 0.0, 0.5, 0.2592], ["Si", 0.25, 0.75, 0.2592], ["Si", 0.5, 0.0, 0.2592], ["Si", 0.75, 0.25, 0.2592], ["Si", 0.5, 0.5, 0.2592], ["Si", 0.75, 0.75, 0.2592], ["Si", 0.125, 0.375, 0.216], ["Si", 0.375, 0.125, 0.216], ["Si", 0.125, 0.875, 0.216], ["Si", 0.375, 0.625, 0.216], ["Si", 0.625, 0.375, 0.216], ["Si", 0.875, 0.125, 0.216], ["Si", 0.625, 0.875, 0.216], ["Si", 0.875, 0.625, 0.216], ["Si", 0.0, 0.25, 0.1728], ["Si", 0.25, 0.0, 0.1728], ["Si", 0.0, 0.75, 0.1728], ["Si", 0.25, 0.5, 0.1728], ["Si", 0.5, 0.25, 0.1728], ["Si", 0.75, 0.0, 0.1728], ["Si", 0.5, 0.75, 0.1728], ["Si", 0.75, 0.5, 0.1728], ["Si", 0.125, 0.125, 0.1296], ["Si", 0.375, 0.375, 0.1296], ["Si", 0.125, 0.625, 0.1296], ["Si", 0.375, 0.875, 0.1296], ["Si", 0.625, 0.125, 0.1296], ["Si", 0.875, 0.375, 0.1296], ["Si", 0.625, 0.625, 0.1296], ["Si", 0.875, 0.875, 0.1296], ["Si", 0.0013, 0.9939, 0.0876], ["Si", 0.2507, 0.2503, 0.0857], ["Si", 0.0, 0.4993, 0.0856], ["Si", 0.2513, 0.752, 0.0851], ["Si", 0.5027, 0.9922, 0.0857], ["Si", 0.749, 0.2524, 0.0868], ["Si", 0.5025, 0.495, 0.0861], ["Si", 0.7488, 0.7528, 0.0846], ["Si", 0.1237, 0.3739, 0.041], ["Si", 0.3773, 0.1188, 0.0448], ["Si", 0.1225, 0.8763, 0.0404], ["Si", 0.3804, 0.6231, 0.044], ["Si", 0.6239, 0.3694, 0.0406], ["Si", 0.8715, 0.1173, 0.0478], ["Si", 0.6207, 0.8688, 0.0373], ["Si", 0.8744, 0.6253, 0.0423], ["Si", 0.0138, 0.2162, 0.0053], ["Si", 0.2308, 0.0248, 0.0005], ["Si", 0.0189, 0.7268, 0.9986], ["Si", 0.2342, 0.525, 0.0017], ["Si", 0.5111, 0.2228, 0.9995], ["Si", 0.728, 0.0268, 0.0011], ["Si", 0.5192, 0.7123, 0.9947], ["Si", 0.7352, 0.515, 0.0002], ["O", 0.2754, 0.9789, 0.9534], ["O", 0.1294, 0.6282, 0.9921], ["O", 0.2543, 0.202, 0.7286], ["O", 0.0435, 0.3901, 0.9152], ["O", 0.8834, 0.1802, 0.6373], ["O", 0.9055, 0.9251, 0.5899], ["O", 0.7711, 0.3018, 0.7903], ["Ti", 0.438, 0.7683, 0.7091], ["Ti", 0.3769, 0.3436, 0.7464], ["O", 0.2025, 0.6605, 0.6874], ["Ti", 0.5672, 0.6121, 0.8011], ["O", 0.2882, 0.9884, 0.8454], ["Ti", 0.2552, 0.0113, 0.605], ["O", 0.6789, 0.041, 0.7423], ["O", 0.9155, 0.7271, 0.6436], ["O", 0.9661, 0.9772, 0.4739], ["Ti", 0.5379, 0.5435, 0.6263], ["O", 0.3545, 0.5318, 0.6218], ["O", 0.7993, 0.9912, 0.9561], ["Y", 0.0969, 0.3188, 0.7682], ["Ti", 0.6797, 0.8742, 0.7512], ["Ti", 0.7399, 0.8523, 0.8452], ["Ti", 0.2932, 0.5158, 0.6805], ["Ti", 0.5201, 0.9809, 0.6492], ["O", 0.9983, 0.753, 0.5386], ["O", 0.84, 0.9557, 0.6671], ["O", 0.587, 0.8627, 0.694], ["O", 0.4213, 0.9852, 0.6027], ["O", 0.1994, 0.7413, 0.4717], ["O", 0.1356, 0.9408, 0.7191], ["O", 0.158, 0.4543, 0.653], ["O", 0.3787, 0.2153, 0.8738], ["O", 0.8628, 0.3929, 0.8651], ["O", 0.2474, 0.2835, 0.4822], ["Ti", 0.1415, 0.7769, 0.7354], ["Y", 0.8547, 0.9048, 0.5197], ["Ti", 0.7178, 0.3041, 0.848], ["Y", 0.3488, 0.6319, 0.9043], ["Ti", 0.3039, 0.0581, 0.7086], ["O", 0.4504, 0.621, 0.6846], ["O", 0.4137, 0.3692, 0.6891], ["O", 0.8775, 0.3758, 0.4455], ["O", 0.5487, 0.5344, 0.5683], ["O", 0.3329, 0.271, 0.7996], ["O", 0.7651, 0.7873, 0.4782], ["Ti", 0.8729, 0.3075, 0.6758], ["Ti", 0.6662, 0.3788, 0.7568], ["O", 0.4968, 0.4452, 0.7792], ["Ti", 0.2183, 0.2716, 0.5395], ["O", 0.8033, 0.4611, 0.9574], ["O", 0.0059, 0.6668, 0.7204], ["O", 0.6486, 0.9126, 0.8895], ["O", 0.0808, 0.6021, 0.8725], ["Ti", 0.0291, 0.4499, 0.8546], ["Y", 0.9936, 0.9579, 0.8174], ["Ti", 0.7531, 0.7829, 0.6625], ["O", 0.7312, 0.056, 0.5523], ["O", 0.5833, 0.1939, 0.8254], ["O", 0.1026, 0.123, 0.8004], ["O", 0.9914, 0.4821, 0.7965], ["O", 0.3099, 0.7727, 0.7517], ["O", 0.124, 0.1253, 0.4418], ["O", 0.2193, 0.5871, 0.5421], ["O", 0.1678, 0.1376, 0.8922], ["Y", 0.2666, 0.3102, 0.9242], ["O", 0.584, 0.3854, 0.6364], ["Ti", 0.4429, 0.3384, 0.8429], ["O", 0.1512, 0.8785, 0.6054], ["O", 0.5388, 0.0396, 0.4794], ["O", 0.8299, 0.0127, 0.8572], ["Y", 0.3996, 0.8552, 0.8081], ["O", 0.4396, 0.1202, 0.6782], ["Ti", 0.7762, 0.0296, 0.617], ["O", 0.7441, 0.2191, 0.9002], ["Y", 0.8874, 0.6572, 0.7779], ["Ti", 0.0139, 0.7894, 0.5961], ["Ti", 0.0341, 0.7541, 0.8941], ["O", 0.41, 0.0197, 0.76], ["O", 0.3709, 0.8979, 0.6779], ["O", 0.5417, 0.7427, 0.7612], ["O", 0.9812, 0.7571, 0.9488], ["O", 0.6319, 0.6147, 0.985], ["O", 0.2019, 0.0835, 0.6538], ["Ti", 0.637, 0.1379, 0.5128], ["Y", 0.0112, 0.0586, 0.6788], ["O", 0.623, 0.6232, 0.4452], ["O", 0.3407, 0.3697, 0.5604], ["O", 0.711, 0.5359, 0.7639], ["O", 0.2851, 0.4958, 0.9539], ["O", 0.6214, 0.1247, 0.9835], ["O", 0.8955, 0.7749, 0.8576], ["Ti", 0.1084, 0.6531, 0.507], ["O", 0.6956, 0.6911, 0.8256], ["O", 0.471, 0.465, 0.4784], ["O", 0.5955, 0.931, 0.806], ["O", 0.2192, 0.1173, 0.5625], ["O", 0.6614, 0.6533, 0.641], ["O", 0.5389, 0.2433, 0.7404], ["O", 0.9247, 0.4636, 0.6686], ["O", 0.7735, 0.7548, 0.7197], ["O", 0.1353, 0.139, 0.9879], ["Ti", 0.5585, 0.0962, 0.7777], ["O", 0.9262, 0.2308, 0.9635], ["O", 0.4471, 0.6725, 0.8364], ["O", 0.0879, 0.6266, 0.6084], ["O", 0.0318, 0.5385, 0.4752], ["O", 0.0707, 0.7882, 0.7874], ["O", 0.4263, 0.2696, 0.9613], ["O", 0.2181, 0.7849, 0.8966], ["Ti", 0.2286, 0.1613, 0.8394], ["O", 0.6351, 0.1241, 0.6433], ["Ti", 0.0336, 0.5944, 0.6656], ["Ti", 0.8853, 0.3485, 0.9257], ["Ti", 0.2133, 0.9605, 0.8993], ["O", 0.3582, 0.4461, 0.8739], ["O", 0.0534, 0.9296, 0.8836], ["Ti", 0.2043, 0.4964, 0.5912], ["O", 0.1112, 0.368, 0.5674], ["O", 0.9753, 0.2359, 0.7141], ["O", 0.8214, 0.8727, 0.7868], ["O", 0.6052, 0.4206, 0.8522], ["O", 0.6619, 0.9013, 0.6209], ["O", 0.7383, 0.2003, 0.4737], ["O", 0.1379, 0.3311, 0.8388], ["O", 0.7175, 0.3226, 0.7011], ["Ti", 0.7435, 0.0453, 0.9055], ["Ti", 0.5586, 0.2599, 0.6748], ["O", 0.248, 0.4499, 0.7392], ["Ti", 0.4854, 0.4183, 0.5335], ["O", 0.3778, 0.8817, 0.447], ["O", 0.452, 0.7322, 0.9498], ["O", 0.5651, 0.2734, 0.5354]]}, "definitions": "The barrier for holes is the channel's valence edge less the insulator's, and that for electrons is the insulator's conduction edge less the channel's. By our own rule, the glass's valence edge passes over one filled level for every 20 anions, which in oxides usually puts it 0.2 to 0.7 eV under the highest, and with nitrogen can put it further. Its conduction edge passes over up to as many empty levels that are spread over fewer than ten atoms.", "notes_on_the_results": {"why_null": "Most of this design's stacks have no gap, so charge can cross their interfaces and pin the line-up. The mean barriers are left null, as are those of each stack with no gap."}, "run_times": ["r²SCAN and HSE06 on the channel's crystal in our DFT code (8 atoms): 26 s on 16 vCPUs (Intel Xeon).", "melt, quench and vibrations of the glass with PET-MAD, 6 runs (116 atoms): 1,840 to 1,941 s each on 4 vCPUs (AMD EPYC).", "r²SCAN relaxation of the glass in our DFT code, 6 runs (116 atoms): 172 to 366 s each on 16 vCPUs (AMD EPYC).", "levels of the glass in our DFT code, once with HSE06 and twice with dielectric-dependent PBE0, 6 runs (116 atoms): 298 to 775 s each on 16 vCPUs (AMD EPYC, Intel Xeon).", "melt and quench of the insulator on the channel with PET-MAD, 10 runs (220 atoms): 1,236 to 2,366 s each on 16 vCPUs (AMD EPYC).", "r²SCAN relaxation of the stack in our DFT code, 10 runs (220 atoms): 119 to 293 s each on 16 vCPUs (AMD EPYC, Intel Xeon)."]}